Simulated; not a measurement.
{"what": "Modifying a surface, as before an etch: OH replaced by F, on GaN(10-10), with one OH on each top Ga and one H on each top N", "coverage": "1 exchange in the cell, which is 1.0 per nm², or 1/6 for each (1×1) cell of the unreconstructed face", "series": "The coverage changes, through 1, 2, 4 and 6 in the cell.", "method": "Plane-wave PAW DFT in our DFT code, with a smooth cutoff centred on 570 eV, a Γ-centred 2×2 mesh, a dipole correction, and Gaussian smearing of 0.02 eV, extrapolated to zero. Slabs and gases were relaxed in r²SCAN+rVV10. RPBE, rev-vdW-DF2 and HSE06 are single points on the r²SCAN+rVV10 structures and lattice, and of those only rev-vdW-DF2 has dispersion. The cell keeps the untreated lattice, so a modified layer can be strained. Energies have no zero-point, thermal or spin–orbit terms, and none is a barrier. Each slab's energy had a search for lower electronic states, spin-polarised ones included (a lighter one in HSE06). Each gas is the lowest of a few shapes, in each functional's own lowest spin, which needn't be the measured ground state.", "starting_surface": "Ga₄₈H₂₄N₄₈O₁₂, over 98.6 Å². The slab was cut from the bulk crystal, with 4 bilayers and the same ending on its back. That and the lowest 2 bilayers are held. The best arrangements from annealing with the learned potential PET-MAD-S were at most 0.01 eV lower in DFT.", "search": "Basin hopping with short anneals, on the learned potentials PET-MAD-XS and PET-MAD-S (1.6), which have no spin, tried 5,089 structures, with the added atoms on the surface, in its bonds and beneath it. The lowest structures with other added elements were also tried here, first on a learned potential. The surface's own atoms could move, but none was added or lost beyond the exchange, which fixes only the net composition. A structure didn't count if a molecule had come off (but for a hydride that hydrogen bonds hold), if two like added atoms had bonded, if one lay among the held atoms, or if it stood over 6 Å above the starting top. DFT calculated 5 of them and relaxed 5, with PET-MAD-S choosing the optimiser's steps. The lowest in this cell needn't be the real surface's form, nor one that it can reach.", "known_errors": "This surface's values haven't been checked against measurements. On elemental metals, r²SCAN+rVV10 overbound 14 measured adatoms by a mean 12% of their bonds (0.41 eV), and RPBE erred by 5%. Against nine measured enthalpies of reactions among main-group gases, the bare electronic energies were off by a mean 2% (0.16 eV) in r²SCAN+rVV10, 8% in RPBE, 5% in rev-vdW-DF2 and 2% in HSE06. Against four of tungsten's fluorides, which also lack spin–orbit coupling, r²SCAN+rVV10 overbound by a mean 7% (0.9 eV). Removal energies haven't been checked against measurements, and aren't etch rates. They can jump by several eV between coverages, with how well the hole heals. Of about 1,600 whose remaining atoms another calculation also reached, a fifth were over 10% lower with the rest in its lowest known form. RPBE's removal energies can be far below the others'. In one test each on Si, TiN and HfO₂, relaxing the slabs in RPBE at its own volume raised them by 1, 5 and 19% (up to 0.65 eV), which closed under a fifth of that difference. A second search, twice as hard and from another seed, ended over 0.05 eV a cell above or below the first in 3 of 78 plain overlayers, and in 33 of 76 rebuilt layers. Those 33 differed by a median 3% of the mean reaction energy (0.04 eV), and four by over 10%. On the same structures and one k-point, VASP differed from our DFT code by a mean 0.7% in both 173 reaction energies (0.01 eV) and 100 removal energies (0.03 eV).", "lowest_structure_in_r²SCAN+rVV10": "The added atoms lie on the surface, and break none of its back bonds.", "reaction_energies_eV (negative is downhill)": [{"reaction": "OH(surface) + HF(g) → F(surface) + H₂O(g)", "mean_from_the_starting_surface": {"r²SCAN+rVV10": -0.26, "RPBE": -0.31, "rev-vdW-DF2": -0.22, "HSE06": -0.28}, "methods_on_its_sign": "they agree"}, {"reaction": "OH(surface) + 1/2 F₂(g) → F(surface) + 1/2 O₂(g) + 1/2 H₂(g)", "mean_from_the_starting_surface": {"r²SCAN+rVV10": -0.59, "RPBE": -0.65, "rev-vdW-DF2": -0.51, "HSE06": -0.57}, "methods_on_its_sign": "they agree"}], "the_modified_layer": {"about": "All in r²SCAN+rVV10, as means over each group. For the surface's own atoms, two numbers are the values before and after the modification. Bonds are judged by distance. A back bond joins two of the starting surface's atoms, other than H and terminal groups, and counts as broken once it's 25% longer or another atom has gone into it. ICOHP (more negative for a stronger covalent bond, and not a bond energy) and the bond order ICOBI come from our DFT code's own, still provisional projection, and compare only between bonds of the same elements. Bader's charges are left out where their basins are in doubt. Löwdin's depend on the projection, and show only trends.", "added_atoms": [{"atoms": "1 F, bonded to 1 Ga", "height_over_those_Å": 1.65, "Bader_charge_e": -0.77, "Löwdin_charge_e": -0.52, "F–Ga": {"length_Å": 1.79, "ICOHP_eV": -6.71, "ICOBI": 0.61}}], "lowest_and_highest_added_atom_over_the_starting_top_Å": [-0.55, -0.55], "mean_distance_to_the_nearest_like_added_atom_Å": {"F": 10.35}, "the_surface's_atoms": [{"atoms": "1 Ga, bonded to 1 F of the added atoms", "rise_Å": -0.05, "Bader_charge_e": [1.75, 1.79], "change_of_Löwdin_charge_e": 0.08, "back_bonds_an_atom": {"before": 3.0, "kept": 3.0}, "kept_back_bonds": {"to": "N", "length_Å": [1.946, 1.932], "ICOHP_eV": [-5.52, -5.68], "ICOBI": [0.641, 0.66]}}], "broken_back_bonds_in_the_cell": 0}, "levels_eV": {"about": "The edges are the highest filled and lowest empty levels on the mesh, from the vacuum over the top face. The whole slab's are often states of its untreated back, so the upper half's take only levels with a third or more of their weight above about the starting slab's middle, and can jump by 1 eV or more as a level crosses that share. They are a thin slab's, which may be surface states, and aren't the bulk's ionisation energy or electron affinity.", "edges": {"r²SCAN+rVV10": {"before": {"whole_slab": [-6.52, -3.6], "upper_half": [-6.52, -3.6]}, "after": {"whole_slab": [-6.74, -3.82], "upper_half": [-6.74, -3.82]}}, "HSE06": {"before": {"whole_slab": [-7.1, -3.27], "upper_half": [-7.1, -3.27]}, "after": {"whole_slab": [-7.33, -3.5], "upper_half": [-7.33, -3.5]}}}, "rise_of_the_vacuum_level_over_the_held_atoms'_potential": {"r²SCAN+rVV10": 0.22, "RPBE": 0.21, "rev-vdW-DF2": 0.22, "HSE06": 0.23}}, "other_structures": {"others_that_r²SCAN+rVV10_relaxed_to_within_0.01_to_0.2_eV_a_cell": 1}, "structure": {"about": "Relaxed in r²SCAN+rVV10, in Cartesian Å, and without its 90 deepest atoms.", "cell": [[10.845, 0.0, 0.0], [-4.937, 9.095, 0.0], [0.0, 0.0, 33.0]], "added": ["F 8.32 0.81 14.97"], "others": ["H 1.35 8.81 15.54", "H 6.66 5.78 15.52", "H -1.38 7.29 15.52", "H 3.93 4.28 15.49", "H 1.34 2.81 15.41", "O -2.08 6.84 15.03", "O 5.96 5.33 15.03", "O 0.68 8.35 15.02", "O 0.59 2.34 15.02", "O 3.22 3.83 15.02", "H 4.65 8.08 14.26", "H 7.10 3.54 14.25", "H -0.95 5.07 14.24", "H 1.84 6.57 14.24", "H 1.52 0.54 14.24", "H 4.31 2.03 14.23", "Ga 0.20 3.00 13.39", "Ga -2.29 7.55 13.37", "Ga 5.76 6.03 13.36", "Ga 0.50 9.06 13.36", "Ga 2.97 4.52 13.35", "Ga 8.21 1.49 13.32", "N 4.83 7.75 13.31", "N -0.75 4.71 13.30", "N 7.30 3.20 13.30", "N 1.73 0.17 13.30", "N 2.04 6.23 13.29", "N 4.51 1.69 13.29", "N -0.93 1.71 12.45", "Ga 0.00 0.02 12.43", "Ga -2.47 4.57 12.43", "Ga 3.11 7.59 12.42", "Ga 0.32 6.07 12.42", "N -3.40 6.26 12.42", "Ga 5.57 3.05 12.42", "Ga 2.79 1.53 12.42", "N -0.61 7.77 12.41", "N 4.66 4.75 12.41", "N 1.87 3.23 12.40", "N 7.12 0.19 12.40"]}, "run_times": ["r²SCAN+rVV10 relaxation of the starting surface in our DFT code, with other functionals' single points (132 atoms): 1,837 s on 16 vCPUs (Intel Xeon).", "r²SCAN+rVV10 relaxations of a gas in our DFT code, with other functionals' single points, 5 runs (2 to 3 atoms): 29 to 1,851 s each on 8 vCPUs (AMD EPYC).", "relaxations with the treatment undone, on the learned potential PET-MAD-S (1.6): 423 s on 16 vCPUs (AMD EPYC).", "HSE06 single points in our DFT code, from r²SCAN+rVV10's states, 2 runs (131 to 132 atoms): 40 to 44 s each on one H100.", "basin hopping on the learned potentials PET-MAD-XS and PET-MAD-S (1.6), 2 runs (131 atoms): 1,513 to 1,745 s each on 16 vCPUs (AMD EPYC, Intel Xeon).", "r²SCAN+rVV10 relaxations of a coverage's candidates in our DFT code, with other functionals' single points (131 atoms): 1,403 s on 16 vCPUs (Intel Xeon).", "relaxations with a learned potential, and not DFT, 2 runs (131 atoms): 1 s each on one shared H100.", "a look for atoms to remove, on the learned potential PET-MAD-S (1.6): 2 s on 16 vCPUs (AMD EPYC)."]}